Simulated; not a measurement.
{"formula": "Si3N4", "space_group": "Fd-3m", "property": "phonon spectrum", "method": {"name": "harmonic phonons by finite displacements in r²SCAN", "program": "The DFT code for the forces and phonopy 4.13 for the interpolation, with our own scripts for the force constants and sums", "known_error": "In our tests of r²SCAN on insulators without moments, the highest optical frequency at Γ, without any longitudinal shift, was typically 1.3% from the measured one (91 crystals) and the entropy at 298 K 1.2% (62), with nine in ten within about 6 and 4%, but one soft polar mode was 30% too low."}, "notes": ["The force constants are from frozen waves at 6 distinct wavevectors, on a superlattice that is at least 15 Å across.", "The LO–TO splitting is from Born charges and ε∞ found by perturbation theory with r²SCAN.", "The optical frequencies at Γ are without the shift of the longitudinal modes.", "The sums over the modes are given whether or not the crystal survives to each temperature, and leave out anharmonicity and thermal expansion.", "An instability between the calculated wavevectors could be missed, as could a weak one to a uniform strain.", "The Debye temperature is that of a Debye spectrum with the same mean frequency, and can lie far from the usual one, which rests on the sound waves.", "The dispersion's lines are in the reciprocal axes of the conventional cell, and run from Γ up to the wave that doubles the primitive cell. A point with * is interpolated, which is least sure for the lowest branches, and can make a real mode imaginary. At ζ = 0 the longitudinal modes have their shift for that direction.", "The remaining notes are on the crystal's structure and ground state.", "The gap in r²SCAN is typically 20 to 30% too narrow, by our tests."], "values": {"has_imaginary_modes": false, "highest_frequency_cm-1": 1054, "optical_frequencies_at_gamma_cm-1": [319, 319, 319, 416, 416, 416, 424, 424, 424, 449, 449, 508, 508, 508, 527, 527, 612, 612, 612, 631, 631, 631, 729, 729, 729, 735, 735, 735, 788, 788, 788, 812, 812, 812, 848, 848, 848, 954, 981], "highest_longitudinal_frequency_at_gamma_cm-1": 1054, "frequencies_at_zone_boundary_cm-1": {"L": [232, 232, 277, 277, 317, 382, 382, 431, 433, 433, 467, 482, 511, 523, 523, 566, 566, 574, 587, 589, 589, 613, 613, 639, 639, 653, 653, 690, 739, 739, 753, 776, 777, 777, 822, 822, 828, 828, 913, 977, 1006, 1030], "X": [301, 301, 317, 317, 389, 389, 394, 394, 422, 422, 458, 458, 479, 479, 536, 536, 564, 564, 602, 602, 606, 606, 638, 638, 641, 641, 698, 698, 724, 724, 798, 798, 802, 802, 803, 803, 835, 835, 913, 913, 1014, 1014]}, "dispersion_cm-1": {"(ζ, 0, 0)": {"ζ = 0": [0, 0, 0, 319, 319, 319, 416, 416, 416, 424, 424, 424, 449, 449, 508, 508, 508, 527, 527, 612, 612, 631, 631, 631, 715, 729, 729, 729, 735, 735, 760, 787, 787, 788, 812, 812, 848, 848, 848, 954, 981, 1054], "ζ = 1/2": [190, 190, 248, 326, 326, 345, 384, 422, 422, 429, 430, 430, 442, 521, 522, 533, 556, 556, 584, 619, 619, 631, 631, 658, 658, 662, 664, 700, 723, 769, 771, 774, 774, 791, 806, 806, 851, 851, 882, 974, 978, 1035], "ζ = 1": [301, 301, 317, 317, 389, 389, 394, 394, 422, 422, 458, 458, 479, 479, 536, 536, 564, 564, 602, 602, 606, 606, 638, 638, 641, 641, 698, 698, 724, 724, 798, 798, 802, 802, 803, 803, 835, 835, 913, 913, 1014, 1014]}, "(ζ, ζ, 0)": {"ζ = 0": [0, 0, 0, 319, 319, 319, 416, 416, 416, 424, 424, 424, 449, 449, 508, 508, 508, 527, 527, 612, 612, 631, 631, 631, 715, 729, 729, 729, 735, 735, 760, 787, 787, 788, 812, 812, 848, 848, 848, 954, 981, 1054], "ζ = 1/2": [200, 267, 323, 325, 333, 370, 376, 376, 409, 428, 437, 475, 512, 536, 548, 561, 565, 565, 587, 588, 600, 601, 617, 630, 635, 679, 679, 681, 725, 754, 769, 772, 775, 799, 799, 810, 828, 847, 907, 984, 984, 1030], "ζ = 1": [301, 301, 317, 317, 389, 389, 394, 394, 422, 422, 458, 458, 479, 479, 536, 536, 564, 564, 602, 602, 606, 606, 638, 638, 641, 641, 698, 698, 724, 724, 798, 798, 802, 802, 803, 803, 835, 835, 913, 913, 1014, 1014]}, "(ζ, ζ, ζ)": {"ζ = 0": [0, 0, 0, 319, 319, 319, 416, 416, 416, 424, 424, 424, 449, 449, 508, 508, 508, 527, 527, 612, 612, 631, 631, 631, 715, 729, 729, 729, 735, 735, 760, 787, 787, 788, 812, 812, 848, 848, 848, 954, 981, 1054], "ζ = 1/4*": [137, 137, 258, 317, 323, 323, 390, 390, 417, 417, 437, 452, 497, 497, 531, 531, 533, 561, 561, 608, 608, 618, 638, 648, 648, 684, 684, 714, 747, 747, 756, 773, 781, 781, 808, 808, 844, 844, 890, 964, 990, 1047], "ζ = 1/2": [232, 232, 277, 277, 317, 382, 382, 431, 433, 433, 467, 482, 511, 523, 523, 566, 566, 574, 587, 589, 589, 613, 613, 639, 639, 653, 653, 690, 739, 739, 753, 776, 777, 777, 822, 822, 828, 828, 913, 977, 1006, 1030]}}, "density_of_states": {"bin_width_cm-1": 100, "percent_of_modes": [0, 1, 4, 13, 12, 17, 18, 15, 10, 6, 3]}, "mean_frequency_cm-1": 611, "mean_frequency_by_element_cm-1": {"Si": 502, "N": 693}, "debye_temperature_of_the_mean_frequency_K": 1173, "widest_gap_cm-1": 0, "zero_point_energy_meV_per_atom": 113.7, "vibrational_free_energy_meV_per_atom": {"50 K": 114, "100 K": 114, "200 K": 112, "298 K": 107, "600 K": 64, "1000 K": -41}, "vibrational_entropy_J_per_K_mol_atoms": {"50 K": 0.0, "100 K": 0.4, "200 K": 3.2, "298 K": 7.3, "600 K": 19.3, "1000 K": 30.6}, "isochoric_heat_capacity_J_per_K_mol_atoms": {"50 K": 0.1, "100 K": 1.5, "200 K": 7.5, "298 K": 13.0, "600 K": 20.7, "1000 K": 23.3}, "isochoric_specific_heat_at_298_K_J_per_g_K": 0.649, "mean_on_site_force_constant_N_per_m": {"Si": 472, "N": 423}, "rms_displacement_along_one_axis_at_298_K_Å": {"Si": 0.045, "N": 0.049}, "rms_displacement_along_one_axis_at_0_K_Å": {"Si": 0.037, "N": 0.044}}, "measured": ["Measured on Si3N4 (phase not stated): Debye temperature 1248 K.", "Measured on Si3N4 (phase not stated): heat capacity 99.4 J/(mol K) (ceramic, 296 K, sintered).", "Measured on Si3N4 (phase not stated): heat capacity 99.4 J/(mol K) (300 K).", "Measured on Si3N4 (phase not stated): heat capacity 100 J/(mol K) (bulk).", "Measured on Si3N4 (beta, P63/m): highest zone-centre phonon 1045 cm⁻¹ (ceramic, 300 K, micro-Raman).", "Measured on Si3N4 (phase not stated): standard entropy 64.2 J/(mol K) (298.15 K).", "Measured on Si3N4 (phase not stated): standard entropy 64.2 J/(mol K), or 9.171 J/(K·mol of atoms) (298.15 K)."], "structure": {"origin_choice": 2, "cell": {"a": 7.73}, "sites": [["Si", "8a", 0.125, 0.125, 0.125], ["Si", "16d", 0.5, 0.5, 0.5], ["N", "32e", 0.2574, 0.2574, 0.2574]], "relaxed_in": "r²SCAN", "starting_structure": "a calculated one from the Open Quantum Materials Database"}, "ground_state": {"method": "r²SCAN", "program": "dft", "energy_above_hull_meV_per_atom": 161, "magnetic_order": "none"}, "notes_on_the_results": {"notes": ["The zone's boundary is listed only where a wave doubles the cell. The softest mode there has 65% of its kinetic energy on Si and 35% on N, and moves the atoms mostly across the wavevector. Si moves furthest.", "The spectrum has no gap wider than 6 cm⁻¹.", "The remaining notes are on the crystal's structure and ground state.", "The crystal lies 161 meV per atom above another structure of this formula, a measured one (COD 2102550) in space group P6_3/m."]}, "run_times": {"this_property": ["r²SCAN single point, 5 runs (14 atoms, 128 k-points): 6 to 15 s each on 4 vCPUs (AMD EPYC), summing to 60 s.", "r²SCAN single point, 24 runs: from 7 s (28 atoms, 64 k-points) to 20 s (56 atoms, 32 k-points) on 16 vCPUs (AMD EPYC), summing to 5.6 min.", "r²SCAN DFPT permittivity and Born charges with their ground state (14 atoms, 5×5×5 k-mesh, further k-points of its own for the field's response): 9 s on 4 vCPUs (AMD EPYC).", "phonopy, phonon spectrum and thermal properties from given force constants (14 atoms): 8 s on 4 vCPUs (Intel Xeon).", "phonopy, phonon density of states from given force constants (14 atoms): 3 s on 4 vCPUs (AMD EPYC).", "phonopy, phonon dispersion from given force constants (14 atoms): 2 s on 4 vCPUs (AMD EPYC).", "Together these used 95 vCPU-minutes."]}}